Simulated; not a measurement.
{"material": "Sn(100) on CeO₂(110) (fluorite structure)", "family": "metal films on oxides and halides", "design": {"metal": "Sn(100)", "substrate": "CeO2(110)"}, "interface": "Sn(100) on CeO₂(110) (fluorite structure)", "metal_structure": "β-tin", "model": "A clean film on a clean face, at 0 K. It is strained to a common cell with at least six of its atoms to a layer, and never to a smaller one or a multiple of that, even where the two lattices match, so it usually meets the face at many different sites. The work of adhesion is the work to part them, or twice the metal's surface energy if that is less. The contact angle follows from it by the Young–Dupré equation.", "method": "r²SCAN+rVV10 with PAW at 450 eV, in the DFT code. The learned potential PET-MAD searched for the face's reconstruction and the film's placing, and DFT relaxed the lowest that it found, with the ceramic's lower half held and the film's outer layers rigid. There is no dipole correction. Each material's crystal and surface energy, and an insulator's band edges, were calculated once beforehand, and aren't among this design's timed runs.", "check_against_measurements": {"summary": "The work of adhesion was compared with published wetting, mostly read at second hand (Harding 1970, Ogino 1973, Li 1992, Gladkikh 2015, and others). Nearly all is of liquid drops, whose works were divided by 0.78, the median ratio of the liquids' measured tensions to the calculated surface energies. On 46 pairs, changes were 0.73 J/m² off, against 0.84 for predicting none, but changes of substrate alone were no better than predicting none, and Fe, Co and Ni on silica came out about 1 J/m² too low. So the least change is supported only for a change of metal. A single contact angle, fitted to all pairs, does better, at 0.60. Pairs that reacted in the laboratory were left out, though some are allowed here, such as Ti on MgO. The angle was not scored, and the height and the barrier are unchecked. Three pairs that were found later, on Y₂O₃ and BaTiO₃, were missed by 0.4 to 0.6 J/m², and leave those figures nearly as they are. Only 16 of the listed crystals were compared, so the rest are unchecked, as are films of Sb, Bi and compounds.", "properties": {"work of adhesion": {"bar": "missed, with an error in a change of 0.73 J/m² where at most 0.45 was allowed, and 73% of signs right where 80% were needed", "least_change_taken_as_resolved": "0.8 J/m²"}}, "failed": {"a work of adhesion's change between two substrates": "an error in a change of 0.68 J/m², against a bar of 0.45 and 0.60 for predicting no change"}}, "known_limit": "The work to part is the strained film's, while the metal's surface energy is the unstrained one. The contact angle, the cap on the work of adhesion and any interface energy therefore mix the two, and may be biased where the strain changes the film's area by over 5%, as it does in this cell. The size of that bias wasn't calculated.", "warnings": ["A barrier below about 1 eV may be no barrier at all, since r²SCAN's Fermi level stops near its own conduction edge, which lies up to 0.8 eV below HSE06's.", "There is no Hubbard U, and no spin unless the metal is a magnet, so electrons that pass to the oxide's cations are poorly described."], "caution": "Some of these results are doubtful; see the notes after them.", "work_of_adhesion_J_per_m2": 1.15, "work_to_part_J_per_m2": 1.15, "work_to_part_before_sides_relax_J_per_m2": 1.96, "work_to_part_by_PET_MAD_J_per_m2": 0.98, "given_back_as_sides_relax_J_per_m2": {"film": 0.4, "ceramic": 0.41}, "contact_angle_degrees": 21, "metal_surface_energy_J_per_m2": 0.59, "ceramic_surface_energy_mean_of_both_faces_J_per_m2": 1.46, "first_layer_above_highest_ceramic_atom_angstrom": 2.6, "first_layer_to_nearest_ceramic_atom": {"Sn–Ce": {"least_angstrom": 3.46, "mean_angstrom": 3.69, "film_atoms": 12, "film_atoms_near_the_least": 9, "near_means_within_angstrom": 0.35}, "Sn–O": {"least_angstrom": 2.09, "mean_angstrom": 3.15, "film_atoms": 12, "film_atoms_near_the_least": 4, "near_means_within_angstrom": 0.35}}, "in_the_top_angstrom_of_a_cell_of_the_bare_face": "2 O and 1 Ce", "area_angstrom2": 103.9, "film_principal_strains": [-0.008, -0.057], "angle_as_laid_between_film_shortest_in_plane_bond_and_face_shortest_repeat_degrees": 38.9, "k_mesh": [3, 3, 1], "electron_barrier_with_HSE06_edges_eV": 0.87, "ceramic_HSE06_gap_on_its_mesh_eV": 3.7, "barrier_range_over_the_middle_atoms_eV": 0.2, "barrier_definition": "The bulk's HSE06 conduction edge, lined up on the electrostatic potential at the slab's middle atoms, less the slab's r²SCAN+rVV10 Fermi level. The range is the span of those atoms' line-ups. That span is between single sites of a thin, relaxed slab, and isn't the mean's error. In 173 test designs the innermost atoms alone moved the mean by at most about 0.25 eV.", "bulk_HSE06_and_r2SCAN_edges_seconds_on_16_CPUs": 5, "structure_relaxed_by_PET_MAD": {"cell_angstrom": [[-7.666, 5.421, 0.0], [-3.833, -10.842, 0.0], [0.0, 0.0, 30.788]], "elements": ["Ce", "Ce", "Ce", "Ce", "Ce", "O", "O", "O", "O", "O", "O", "O", "O", "O", "O", "Ce", "Ce", "Ce", "Ce", "Ce", "O", "O", "O", "O", "O", "O", "O", "O", "O", "O", "Ce", "Ce", "Ce", "Ce", "Ce", "O", "O", "O", "O", "O", "O", "O", "O", "O", "O", "Ce", "Ce", "Ce", "Ce", "Ce", "O", "O", "O", "O", "O", "O", "O", "O", "O", "O", "Ce", "Ce", "Ce", "Ce", "Ce", "O", "O", "O", "O", "O", "O", "O", "O", "O", "O", "Sn", "Sn", "Sn", "Sn", "Sn", "Sn", "Sn", "Sn", "Sn", "Sn", "Sn", "Sn", "Sn", "Sn", "Sn", "Sn", "Sn", "Sn", "Sn", "Sn", "Sn", "Sn", "Sn", "Sn", "Sn", "Sn", "Sn", "Sn", "Sn", "Sn", "Sn", "Sn", "Sn", "Sn", "Sn", "Sn", "Sn", "Sn", "Sn", "Sn", "Sn", "Sn", "Sn", "Sn", "Sn", "Sn", "Sn", "Sn"], "positions_angstrom": [[-5.751, -2.71, 5.626], [-5.751, 2.711, 5.626], [-1.918, -2.71, 5.626], [-5.751, -8.131, 5.626], [-9.584, -2.71, 5.626], [-7.665, -3.991, 5.5], [-7.665, 1.43, 5.5], [-3.831, -3.991, 5.5], [-3.831, 1.43, 5.5], [-3.831, -9.412, 5.5], [-7.666, -1.423, 5.504], [-7.666, 3.998, 5.504], [-3.833, -1.423, 5.504], [-7.666, -6.844, 5.504], [-3.833, -6.844, 5.504], [-7.666, -5.421, 7.311], [-7.666, -0.0, 7.311], [-3.832, -5.421, 7.311], [-3.832, -0.0, 7.311], [-11.499, -5.421, 7.311], [-5.75, -1.364, 7.382], [-5.75, 4.057, 7.382], [-1.916, -1.364, 7.382], [-5.75, -6.785, 7.382], [-9.583, -1.364, 7.382], [-5.75, -4.059, 7.381], [-5.75, 1.362, 7.381], [-1.916, -4.059, 7.381], [-5.75, -9.48, 7.381], [-9.583, -4.059, 7.381], [-5.75, -2.71, 9.304], [-5.75, 2.71, 9.304], [-1.917, -2.71, 9.304], [-5.75, -8.132, 9.304], [-9.583, -2.71, 9.304], [-7.666, -4.066, 9.305], [-7.666, 1.355, 9.305], [-3.833, -4.066, 9.305], [-3.833, 1.355, 9.305], [-3.833, -9.487, 9.305], [-7.666, -1.355, 9.305], [-7.666, 4.066, 9.305], [-3.833, -1.355, 9.305], [-7.666, -6.776, 9.305], [-3.833, -6.776, 9.305], [-7.657, -5.42, 11.201], [-7.678, 0.004, 11.181], [-3.849, -5.422, 11.191], [-3.836, -0.002, 11.228], [0.014, -0.005, 11.185], [-5.798, -1.361, 11.276], [-5.728, 4.036, 11.303], [-1.868, -1.35, 11.259], [-5.772, -6.801, 11.294], [-9.588, -1.368, 11.284], [-5.749, -4.049, 11.305], [-5.794, 1.347, 11.262], [-1.92, -4.04, 11.282], [-5.699, -9.489, 11.277], [-9.586, -4.052, 11.281], [-5.688, -2.664, 13.116], [-5.702, 2.636, 13.095], [-1.958, -2.644, 13.073], [-5.812, -8.187, 13.11], [-9.588, -2.708, 13.08], [-7.688, -1.356, 13.311], [-7.659, 4.08, 13.327], [-3.832, -1.455, 13.075], [-7.652, -6.735, 13.331], [-3.845, -6.781, 13.268], [-7.712, -4.064, 13.31], [-7.664, 1.332, 13.319], [-3.806, -4.108, 13.254], [-3.84, 1.445, 13.081], [-3.812, -9.496, 13.333], [-13.106, -1.971, 16.501], [-14.316, -8.089, 16.43], [-11.187, -5.429, 14.92], [-11.771, -10.849, 14.906], [-15.65, 0.002, 14.926], [-16.729, -6.148, 16.243], [-13.815, -5.094, 16.331], [-11.125, -0.015, 14.857], [-11.387, -8.252, 16.806], [-9.954, -2.442, 16.841], [-16.111, -3.066, 16.393], [-13.374, 1.296, 16.421], [-16.222, -3.298, 19.336], [-13.04, 1.199, 19.337], [-13.693, -5.107, 19.279], [-10.49, -0.544, 19.223], [-11.104, -6.819, 19.39], [-7.95, -2.418, 19.314], [-13.593, -1.79, 19.366], [-14.306, -8.068, 19.356], [-11.072, -3.647, 19.365], [-11.709, -9.913, 19.347], [-8.438, -5.418, 19.411], [-16.887, -6.281, 19.185], [-13.158, -2.091, 22.354], [-13.797, -8.415, 22.354], [-10.603, -3.898, 22.354], [-11.242, -10.222, 22.354], [-15.714, -0.284, 22.354], [-16.353, -6.608, 22.354], [-14.117, -4.801, 22.354], [-10.922, -0.284, 22.354], [-11.561, -6.608, 22.354], [-8.367, -2.091, 22.354], [-16.672, -2.994, 22.354], [-13.478, 1.523, 22.354], [-16.033, -3.446, 25.288], [-12.839, 1.072, 25.288], [-13.478, -5.253, 25.288], [-10.283, -0.736, 25.288], [-10.922, -7.06, 25.288], [-7.728, -2.542, 25.288], [-13.797, -1.639, 25.288], [-14.436, -7.964, 25.288], [-11.242, -3.446, 25.288], [-11.881, -9.771, 25.288], [-8.686, -5.253, 25.288], [-16.992, -6.157, 25.288]]}, "structure_relaxed_by_DFT": {"cell_angstrom": [[-7.666, 5.421, 0.0], [-3.833, -10.842, 0.0], [0.0, 0.0, 30.788]], "elements": ["Ce", "Ce", "Ce", "Ce", "Ce", "O", "O", "O", "O", "O", "O", "O", "O", "O", "O", "Ce", "Ce", "Ce", "Ce", "Ce", "O", "O", "O", "O", "O", "O", "O", "O", "O", "O", "Ce", "Ce", "Ce", "Ce", "Ce", "O", "O", "O", "O", "O", "O", "O", "O", "O", "O", "Ce", "Ce", "Ce", "Ce", "Ce", "O", "O", "O", "O", "O", "O", "O", "O", "O", "O", "Ce", "Ce", "Ce", "Ce", "Ce", "O", "O", "O", "O", "O", "O", "O", "O", "O", "O", "Sn", "Sn", "Sn", "Sn", "Sn", "Sn", "Sn", "Sn", "Sn", "Sn", "Sn", "Sn", "Sn", "Sn", "Sn", "Sn", "Sn", "Sn", "Sn", "Sn", "Sn", "Sn", "Sn", "Sn", "Sn", "Sn", "Sn", "Sn", "Sn", "Sn", "Sn", "Sn", "Sn", "Sn", "Sn", "Sn", "Sn", "Sn", "Sn", "Sn", "Sn", "Sn", "Sn", "Sn", "Sn", "Sn", "Sn", "Sn"], "positions_angstrom": [[-5.751, -2.71, 5.626], [-5.751, 2.711, 5.626], [-1.918, -2.71, 5.626], [-5.751, -8.131, 5.626], [-9.584, -2.71, 5.626], [-7.665, -3.991, 5.5], [-7.665, 1.43, 5.5], [-3.831, -3.991, 5.5], [-3.831, 1.43, 5.5], [-3.831, -9.412, 5.5], [-7.666, -1.423, 5.504], [-7.666, 3.998, 5.504], [-3.833, -1.423, 5.504], [-7.666, -6.844, 5.504], [-3.833, -6.844, 5.504], [-7.666, -5.421, 7.311], [-7.666, -0.0, 7.311], [-3.832, -5.421, 7.311], [-3.832, -0.0, 7.311], [-11.499, -5.421, 7.311], [-5.75, -1.364, 7.382], [-5.75, 4.057, 7.382], [-1.916, -1.364, 7.382], [-5.75, -6.785, 7.382], [-9.583, -1.364, 7.382], [-5.75, -4.059, 7.381], [-5.75, 1.362, 7.381], [-1.916, -4.059, 7.381], [-5.75, -9.48, 7.381], [-9.583, -4.059, 7.381], [-5.75, -2.71, 9.304], [-5.75, 2.71, 9.304], [-1.917, -2.71, 9.304], [-5.75, -8.132, 9.304], [-9.583, -2.71, 9.304], [-7.666, -4.066, 9.305], [-7.666, 1.355, 9.305], [-3.833, -4.066, 9.305], [-3.833, 1.355, 9.305], [-3.833, -9.487, 9.305], [-7.666, -1.355, 9.305], [-7.666, 4.066, 9.305], [-3.833, -1.355, 9.305], [-7.666, -6.776, 9.305], [-3.833, -6.776, 9.305], [-7.656, -5.421, 11.194], [-7.678, -0.0, 11.18], [-3.849, -5.425, 11.186], [-3.833, -0.003, 11.238], [0.014, -0.009, 11.177], [-5.803, -1.362, 11.274], [-5.73, 4.042, 11.297], [-1.867, -1.354, 11.251], [-5.763, -6.798, 11.282], [-9.589, -1.368, 11.28], [-5.752, -4.052, 11.289], [-5.801, 1.35, 11.259], [-1.917, -4.048, 11.283], [-5.689, -9.489, 11.276], [-9.586, -4.057, 11.278], [-5.706, -2.678, 13.078], [-5.699, 2.643, 13.059], [-1.961, -2.66, 13.042], [-5.788, -8.179, 13.076], [-9.589, -2.715, 13.055], [-7.694, -1.373, 13.319], [-7.665, 4.057, 13.316], [-3.826, -1.455, 13.075], [-7.634, -6.744, 13.318], [-3.851, -6.788, 13.275], [-7.696, -4.064, 13.298], [-7.655, 1.336, 13.343], [-3.833, -4.102, 13.254], [-3.837, 1.444, 13.075], [-3.801, -9.497, 13.351], [-13.164, -1.925, 16.474], [-14.307, -8.043, 16.396], [-11.176, -5.466, 14.906], [-11.77, -10.866, 14.915], [-15.648, -0.012, 14.918], [-16.734, -6.146, 16.209], [-13.798, -5.042, 16.288], [-11.149, 0.003, 14.873], [-11.386, -8.248, 16.839], [-9.989, -2.496, 16.838], [-16.13, -3.065, 16.368], [-13.415, 1.434, 16.376], [-16.242, -3.257, 19.287], [-13.05, 1.22, 19.255], [-13.699, -5.096, 19.22], [-10.504, -0.556, 19.154], [-11.097, -6.795, 19.366], [-7.962, -2.38, 19.271], [-13.577, -1.796, 19.338], [-14.252, -8.096, 19.308], [-11.049, -3.675, 19.336], [-11.709, -9.928, 19.326], [-8.413, -5.403, 19.321], [-16.859, -6.272, 19.156], [-13.157, -2.089, 22.3], [-13.796, -8.413, 22.3], [-10.602, -3.896, 22.3], [-11.241, -10.22, 22.3], [-15.713, -0.282, 22.3], [-16.352, -6.606, 22.3], [-14.116, -4.8, 22.3], [-10.921, -0.282, 22.3], [-11.56, -6.606, 22.3], [-8.366, -2.089, 22.3], [-16.671, -2.992, 22.3], [-13.477, 1.525, 22.3], [-16.032, -3.444, 25.234], [-12.838, 1.073, 25.234], [-13.477, -5.251, 25.234], [-10.282, -0.734, 25.234], [-10.921, -7.058, 25.234], [-7.727, -2.541, 25.234], [-13.796, -1.637, 25.234], [-14.435, -7.962, 25.234], [-11.241, -3.444, 25.234], [-11.88, -9.769, 25.234], [-8.685, -5.251, 25.234], [-16.99, -6.155, 25.234]]}, "notes_on_the_results": {"warnings": ["The first layer's atoms have moved sideways against one another by 0.9 Å in rms, so that layer has turned or rearranged under the rest of the film, and the results are for that structure. In PET-MAD this placing takes 0.98 J/m² to part, against a median of 0.85 for all 16.", "The first layer has been pulled out of shape. For 4 of its 12 Sn, the nearest atom of the film's other layers is 4.36 to 4.65 Å away, against 3.04 Å as it was laid. Parting the film just behind that layer wasn't calculated.", "The ceramic's top, from which the height is taken, is at its highest O, and 0.24 Å above the bare face's. Of the atoms in its outer 1 Å, 8 of 10 O have risen by 0.14 to 0.25 Å. The rest have kept their heights within 0.1 Å.", "In every placing that PET-MAD tried, some atom left its layer, so this interface is not abrupt."]}, "run_times": ["search of a film's placings with PET-MAD (123 atoms): 219 s on 16 vCPUs (AMD EPYC).", "r²SCAN+rVV10 relaxation of a slab, 4 runs (75 to 123 atoms): 322 to 5,224 s each on 16 vCPUs (AMD EPYC, Intel Xeon).", "r²SCAN+rVV10 relaxation of a slab, 2 runs (48 atoms): 50 to 960 s each on 16 vCPUs (AMD EPYC).", "r²SCAN+rVV10 levels of a slab (123 atoms): 669 s on 16 vCPUs (AMD EPYC)."]}